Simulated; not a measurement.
{"formula": "YScSeS", "space_group": "R3m", "property": "band gap", "method": {"name": "HSE06, without phonons or spin–orbit coupling", "program": "dft", "known_error": "In our tests HSE06 closed several narrow gaps, of up to 0.3 eV, and an optical one of 0.75 eV. A zero can also be false where the real crystal has a lower symmetry."}, "notes": ["The calculation keeps the crystal's symmetry, so it could miss a gap that needs orbitals or charges to order, or atoms to pair."], "structure": {"cell": {"a": 3.795, "c": 20.123}, "sites": [["Y", "3a", 0, 0, 0], ["Sc", "3a", 0, 0, 0.1855], ["Se", "3a", 0, 0, 0.4282], ["S", "3a", 0, 0, 0.5895]], "relaxed_in": "r²SCAN", "starting_structure": "a calculated one from the Alexandria database"}, "values": {"band_gap_eV": 0.0}, "ground_state": {"method": "r²SCAN", "program": "dft", "energy_above_hull_meV_per_atom": 56, "band_gap_eV": 0.0, "magnetic_order": "none"}, "notes_on_the_results": {"notes": ["The valence and conduction bands overlap, by at least 0.43 eV.", "The remaining notes are on the crystal's structure and ground state.", "Another structure of this formula, one from our own calculations in space group P6_3mc, lies 51 meV per atom below the crystal."]}, "run_times": {"this_property": ["HSE06 single point with band energies (4 atoms, 196 k-points, bands at 4 k-points): 21 s on 16 vCPUs (AMD EPYC)."]}}